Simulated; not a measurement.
{"property": "XPS core-level shifts at a defect", "host": "wurtzite GaN", "formula": "GaN", "space_group": "P6_3mc", "defect": "As on a site of N next to F on a site of N", "symbol": "As_N–F_N(0)", "charge": 0, "series": ["Core-level shifts of As in wurtzite GaN", "Core-level shifts of F in wurtzite GaN", "Core-level shifts of the host's atoms around a guest on a site of N next to F on a site of N in wurtzite GaN"], "method": "Every value is calculated by DFT, and not measured, in the plane-wave PAW program VASP 6.6.1. The cell has 156 sites, on a lattice from r²SCAN in our DFT code, with one mean-value k-point, a cutoff of 410 eV, a finer grid for the density than usual and the PAW files As_GW, F, Ga_d_GW and N. The start is the lowest state of this charge in an earlier search of many sites, shapes and spins, in r²SCAN and HSE06. Its relaxation is in the meta-GGA r²SCAN, as a closed shell. That state's bonds, charges and core levels are used to choose at most three atoms, within 5.5 Å of the defect. On that structure, r²SCAN, the screened hybrid HSE06 and the GGA PBEsol give each one's binding energy as the difference of two total energies (ΔSCF), without and with a whole core hole. Its electron leaves the cell, the valence electrons relax, and the atoms and the other core electrons are held. The hole has no spin, and there is no spin–orbit coupling. Such an energy holds a constant of the PAW file, so only its shift is given, from a reference in the same supercell. Our own code aligns each cell with the perfect one by its far atoms' core levels, and takes out the potential of a charged defect's images, as Kumagai and Oba's point charges (Phys. Rev. B 89, 195205) in the crystal's calculated static permittivity. Bader charges are from critic2, with the smooth valence density summed in the whole density's basins, so they can differ from all-electron ones. The warm-ups start from neutral atoms' density, which in a charged cell draws a harmless warning from VASP's mixer (BRMIX).", "definitions": "A positive shift is to a higher binding energy. It's that between two peaks of one sample, with one Fermi level, in the limit of few defects. A defect that moves the Fermi level also moves all the peaks together, which isn't counted. A charged defect's own potential is counted, with no screening by free carriers or by a nearby defect of the other sign. The initial-state part is from the Kohn–Sham core level in the ground state, and the screening part is the rest, which is negative where the electrons screen the hole better than at the reference. The final state is the one that an SCF with a closed shell reached, and there are no satellites, widths or intensities. Few atoms lie beside a dilute defect, so a shift doesn't show that its peak could be seen. A small v is a vacancy.", "lab_check": "This method missed its lab check, whose mark was a mean miss of 25%. On 36 shifts of a host's atom with one or two known bonds changed, r²SCAN's mean miss was 0.63 eV, or 56% of the measured shifts' mean size (59% in HSE06 and 52% in PBEsol). Of the 34 that were measured at 0.3 eV or more, it gave 33 the right sign and 1 almost no shift, but it gave the smaller shift of Si–H in silicon the wrong sign. All are lines of O, C, Si, Ge or As, so no metal's line was checked, and none was measured at a lone defect in a bulk crystal. They are of the same bond at a surface, at an interface or in a film, where its strain, screening and charge differ. Our shift was too large in 13 of the 14 where our defect was charged (mostly O–H), and too small in 15 of the 22 where it was neutral. On 6 shifts between two forms of a guest, mostly in heavily doped or implanted samples, r²SCAN's mean miss was 2.55 eV (89%), with every sign right. Most of that miss is from two shifts in SiO₂ between forms of opposite charge, which it made about 2.5 times too large.", "known_error": "In our tests in r²SCAN, a cell about twice as large moved 35 shifts at 16 charged defects by a mean 0.02 eV (1.5% of their mean size) and at most 0.08, and 12 shifts at 6 neutral ones by a mean 0.04 eV (6%) and at most 0.15, at a deep defect in silicon. A cutoff of 600 eV with harder PAW files for the light elements moved 20 shifts by a mean 0.01 eV (0.7%). Like atoms' core levels in the perfect cells differ by up to 0.04 eV, and mostly by under 0.01, so a shift of under 0.1 eV means little. Searching 61 defects again, with three times the random moves, found a lower state at 7 of their 183 stable charges (4%).", "notes": ["This PAW file for As freezes the shallow 3d shell that holds the hole, which can put its shifts off, above all beside O or F. "], "lines": [{"line": "As 3d", "atom": "As1", "which": "the defect's own As", "neighbours_in_r²SCAN": "4 Ga at 2.27 to 2.33 Å", "Bader_charge_in_r²SCAN_e": -0.93, "against": "the line of As_Ga(+2) in the same crystal", "shift_eV": {"r²SCAN": -5.04, "HSE06": -5.11, "PBEsol": -4.67}, "agreement_between_methods": "The three methods agree on the sign. They span 0.44 eV, or 9% of their mean size.", "parts_in_r²SCAN_eV": {"initial_state": -5.04, "screening": 0.0}, "alignment_and_images_included_in_r²SCAN_eV": -0.61, "reference_sites_in_r²SCAN": [{"neighbours": "4 N at 1.83 to 1.84 Å", "Bader_charge_e": 2.1}]}, {"line": "F 1s", "atom": "F2", "which": "the defect's own F", "neighbours_in_r²SCAN": "3 Ga at 1.92 to 2.46 Å", "Bader_charge_in_r²SCAN_e": -0.83, "against": "the line of F_N(+2) in the same crystal", "shift_eV": {"r²SCAN": -1.78, "HSE06": -1.86, "PBEsol": -1.67}, "agreement_between_methods": "The three methods agree on the sign. They span 0.19 eV, or 11% of their mean size.", "parts_in_r²SCAN_eV": {"initial_state": -2.1, "screening": 0.32}, "alignment_and_images_included_in_r²SCAN_eV": -0.59, "reference_sites_in_r²SCAN": [{"neighbours": "4 Ga at 2.19 to 2.28 Å", "Bader_charge_e": -0.83}]}, {"line": "Ga 2p", "atom": "Ga8", "which": "the Ga whose bonds the defect changes most, or one of several such, which is on or near a site of its own, 2.3 Å from the nearest part of the defect", "neighbours_in_r²SCAN": "2 N at 1.98 to 1.99 Å, 1 As at 2.33 Å, 1 Ga at 2.48 Å and 1 F at 2.57 Å", "Bader_charge_in_r²SCAN_e": 0.87, "against": "the line of Ga in the perfect crystal", "shift_eV": {"r²SCAN": -0.65, "HSE06": -0.67, "PBEsol": -0.6}, "agreement_between_methods": "The three methods agree on the sign. They span 0.07 eV, or 11% of their mean size.", "parts_in_r²SCAN_eV": {"initial_state": -0.14, "screening": -0.51}, "alignment_and_images_included_in_r²SCAN_eV": 0.07, "reference_sites_in_r²SCAN": [{"neighbours": "4 N at 1.95 Å", "Bader_charge_e": 1.61}]}], "structure_in_r²SCAN": {"shape": "One As lies on a 4-fold site of N, with 4 Ga at 2.27 to 2.33 Å. One F lies 0.84 Å from a 4-fold site of N, with 3 Ga at 1.92 to 2.46 Å. Those two atoms are 3.22 Å apart. Of the host's other atoms, these have drawn together: Ga–Ga from 3.18 to 2.48 Å.", "largest_force_eV_per_Å": 0.04, "triplet_above_the_closed_shell_at_this_structure_and_k_point_eV": 2.3, "nearest_and_most_shifted_atoms": {"columns": "atom, x, y and z (Å from the defect's middle), Bader charge (e), and initial-state shift (eV; As 3d, F 1s, Ga 2p and N 1s) from its own site in the perfect crystal, or for one of the defect's own atoms from its reference", "rows": ["As1 -1.546 0.366 0.264 -0.93 -5.04", "F2 1.546 -0.366 -0.263 -0.83 -2.10", "Ga3 1.350 -1.850 0.932 +1.67 +0.59", "Ga4 1.350 0.237 -2.081 +1.68 +0.53", "Ga5 -1.813 -1.779 0.962 +1.40 +0.12", "Ga6 -1.817 0.287 -1.996 +1.42 +0.12", "Ga7 -3.534 1.306 0.948 +1.41 +0.08", "Ga8 0.336 1.472 1.068 +0.87 -0.14", "Ga9 2.812 1.345 0.975 +1.23 -0.08", "N10 1.345 -1.631 -2.476 -1.60 +0.00", "N11 2.976 -2.551 0.231 -1.60 +0.04", "N12 -0.226 -2.620 0.209 -1.60 +0.09", "Ga13 2.936 -2.492 -1.734 +1.62 +0.10", "N14 2.948 1.224 -2.385 -1.61 +0.18", "N15 4.425 0.338 0.277 -1.59 +0.12", "N16 -0.172 3.199 0.231 -1.61 -0.34", "N17 -0.197 1.255 2.976 -1.61 -0.32", "N18 1.359 -1.545 2.820 -1.60 +0.38", "N19 3.008 3.156 0.225 -1.61 -0.27", "N20 3.005 1.228 2.936 -1.61 -0.26"]}, "references": {"As_Ga(+2)": "One As lies on a 4-fold site of Ga, with 4 N at 1.83 to 1.84 Å.", "F_N(+2)": "One F lies on a 4-fold site of N, with 4 Ga at 2.19 to 2.28 Å."}, "primitive_cell_Å": ["3.1839 0.0000 0.0000", "-1.5920 2.7574 0.0000", "0.0000 0.0000 5.1846"], "supercell_matrix": [[3, -1, 1], [-2, -3, 2], [1, -2, -2]], "nearest_image_Å": 12.6}, "run_times": ["r²SCAN relaxation in VASP, with core levels and a triplet's single point, 3 runs (156 atoms): 820 to 1,750 s each on 16 vCPUs (AMD EPYC, Intel Xeon).", "r²SCAN relaxation of the perfect cell in VASP, with core levels (156 atoms): 701 s on 16 vCPUs (AMD EPYC).", "r²SCAN single point in VASP, and its Bader charges in critic2, 4 runs (156 atoms): 484 to 791 s each on 16 vCPUs (AMD EPYC).", "r²SCAN single points without a core hole and with each, in VASP, from a semilocal warm-up, 5 runs (156 atoms): 970 to 1,491 s each on 16 vCPUs (AMD EPYC).", "HSE06 single point without a core hole, in VASP, from a semilocal warm-up, 4 runs (156 atoms): 2,065 to 3,532 s each on 16 vCPUs (AMD EPYC).", "HSE06 single point with a core hole, in VASP, from a semilocal warm-up, 7 runs (156 atoms): 1,604 to 3,754 s each on 16 vCPUs (AMD EPYC, Intel Xeon).", "PBEsol single points without a core hole and with each, in VASP, from a semilocal warm-up, 5 runs (156 atoms): 443 to 968 s each on 16 vCPUs (AMD EPYC).", "PBEsol single point without a core hole, in VASP, from a semilocal warm-up (156 atoms): 181 s on 16 vCPUs (Intel Xeon)."]}